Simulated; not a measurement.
{"formula": "Ca3La4O9", "space_group": "R3", "property": "spontaneous polarisation and its reversal", "method": {"name": "r²SCAN, by the Berry phase along a path from a relaxed non-polar structure, at 0 K", "program": "The DFT code, with our own scripts for that structure, the path, the branch and the barrier", "known_error": "In our tests on 22 ferroelectric phases, the polarisation at 0 K was typically 28% from the one measured at finite temperature and usually too high, by half or more in all five with barriers under 5 meV per atom. At worst it was 6.6 times the measured one in SrBi₂Ta₂O₉ and 3.5 times in Sn₂P₂S₆, or 1.9 and 2.3 times other published values, which we took up only after seeing those misses. No measurement tests the barrier or the field."}, "notes": ["The polarisation is the change from the reference, a non-polar structure halfway to the reversed crystal, on the one branch that the Berry phase follows over 6 points of a path from there to the crystal, which are interpolated and not relaxed. It is the charge that this route carries, and one that moves other atoms, or turns whole molecules, can give another size or the opposite sign.", "The reference was relaxed with its symmetry held, and is given with its own axes, origin and order of sites.", "The shifts of the crystal's sites run from the reference to the crystal, and are measured from the mean of the O atoms.", "The reference is the top of the path. Another route could be easier.", "The ideal field comes from the path's steepest slope of the energy against the polarisation, with the whole crystal turning over at once. Real crystals switch at far lower fields, by moving the walls between domains, if they don't break down first.", "Of five far references that were found, DFT was given only the two that a learned potential, PET-OMat, chose after relaxing each itself. No value here is the potential's.", "The remaining notes are on the crystal's structure and ground state.", "The gap in r²SCAN is typically 20 to 30% too narrow, by our tests."], "caution": "Some of these results are doubtful; see the notes after them.", "values": {"spontaneous_polarisation_μC_per_cm2": 19.0, "switching_barrier_upper_bound_meV_per_atom": 8.1, "polar_well_depth_upper_bound_meV_per_atom": 8.1, "ideal_switching_field_upper_bound_MV_per_cm": 6.0, "its_components_along_the_axes_μC_per_cm2": {"c": -19.0}, "quanta_between_branches_μC_per_cm2": {"c": 153}, "shifts_along_the_polarisation_Å": {"Ca1": 0.07, "Ca2": 0.04, "Ca3": 0.77, "La1": 0.13, "La2": 0.16, "La3": 0.13, "La4": 0.04, "O1": -0.01, "O2": 0.09, "O3": -0.08}, "reference_band_gap_eV": 3.79, "reference_energy_above_the_crystal_meV_per_atom": 8.1, "reference_structure": {"space_group": "R32", "cell": {"a": 6.05, "c": 26.583}, "sites": [["Ca", "3a", 0, 0, 0], ["Ca", "6c", 0, 0, 0.4102], ["La", "6c", 0, 0, 0.1501], ["La", "6c", 0, 0, 0.2813], ["O", "9d", 0.3657, 0, 0], ["O", "18f", 0.0094, 0.6916, 0.7763]]}}, "structure": {"cell": {"a": 6.029, "c": 26.612}, "sites": [["Ca", "3a", 0, 0, 0], ["Ca", "3a", 0, 0, 0.1808], ["Ca", "3a", 0, 0, 0.5635], ["La", "3a", 0, 0, 0.3064], ["La", "3a", 0, 0, 0.4365], ["La", "3a", 0, 0, 0.7376], ["La", "3a", 0, 0, 0.8722], ["O", "9b", 0.0229, 0.6668, 0.036], ["O", "9b", 0.0269, 0.3381, 0.9225], ["O", "9b", 0.0233, 0.6948, 0.4857]], "relaxed_in": "r²SCAN", "starting_structure": "a guess, made by putting other elements into a known structure and scaling its cell"}, "ground_state": {"method": "r²SCAN", "program": "dft", "energy_above_hull_meV_per_atom": 186, "magnetic_order": "none"}, "notes_on_the_results": {"notes": ["The path has a gap at every point that was calculated.", "The search went on to far references, which take a large shear, or a shift of over 1.2 Å for some atom or 0.56 Å as a root mean square. Their paths' values are printed only for comparison, since a real crystal may well not switch by so long a route.", "A far one, in space group P-1, lies 9.9 meV per atom above the crystal. Its unrelaxed path's barrier is 184 meV per atom, and it carries 19.0 μC/cm².", "A far one, in space group P-1, lies 9.9 meV per atom above the crystal. Its unrelaxed path's barrier is 191 meV per atom, and it carries 19.0 μC/cm².", "The remaining notes are on the crystal's structure and ground state.", "The crystal's relaxation moved far from the starting structure."]}, "run_times": {"this_property": ["r²SCAN relaxation (16 atoms, 32 k-points, 7 steps): 16 s on 4 vCPUs (AMD EPYC).", "r²SCAN relaxation, 4 runs (16 atoms): from 7 s (40 k-points, 2 steps) to 12 s (32 k-points, 10 steps) on 16 vCPUs (AMD EPYC), summing to 37 s.", "r²SCAN single point (16 atoms, 196 k-points): 22 s on 4 vCPUs (AMD EPYC).", "r²SCAN single point, 2 runs (16 atoms, 144 k-points): 12 to 13 s each on 16 vCPUs (AMD EPYC).", "r²SCAN single point with band energies, 2 runs (16 atoms, 32 k-points): 8 s (bands at 3 k-points) and 28 s (bands at 39 k-points) on 4 vCPUs (AMD EPYC).", "r²SCAN single point with band energies, 4 runs (16 atoms, 40 k-points): from 8 s (bands at 29 k-points) to 20 s (bands at 145 k-points) on 16 vCPUs, summing to 59 s.", "r²SCAN single point with Berry-phase polarisation, 26 runs (16 atoms, 4×4×4 k-mesh): 24 to 79 s each on 4 vCPUs (AMD EPYC), summing to 25 min.", "The learned potential PET-OMat, screening of polarisation-switching paths (16 atoms, 5 paths): 23 s on 4 vCPUs (AMD EPYC).", "Together these used 2.3 vCPU-hours."]}}